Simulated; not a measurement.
{"formula": "C10H16BrN2S4Sb", "space_group": "P-1", "property": "electric field gradients and quadrupole couplings", "method": {"name": "r²SCAN+rVV10", "program": "dft", "known_error": "In our tests on 74 crystals, 83 quadrupole couplings of various elements lay typically 10% from the measured ones, and within 25% four times in five, though small ones can be far off."}, "notes": ["The gradients are for atoms at rest. Vzz is the tensor's principal value of largest size. A coupling is the size of eQVzz/h, for the isotope's tabulated quadrupole moment Q (Stone, IAEA, INDC(NDS)-0833, 2021). A site's number counts its element's sites in the structure's order.", "Spin–orbit coupling is left out, which can move the gradients at and beside Sb. In our tests it moved some heavy elements' by next to nothing, and Bi's in Bi₂Se₃ by over half.", "Our tests had no ²H, and no ¹⁴N in a molecule. Where water or a CH₃, NH₃ or NH₄ group turns, a measured coupling is an average, and can be far smaller.", "The remaining notes are on the crystal's structure and ground state.", "In a crystal of molecules, the gap in r²SCAN+rVV10 was typically 35 to 45% narrower than by G₀W₀ in our tests."], "caution": "Some of these results are doubtful; see the notes after them.", "structure": {"cell": {"a": 6.278, "b": 10.375, "c": 13.134, "alpha": 110.17, "beta": 91.09, "gamma": 103.12}, "sites": [["N", "2i", 0.124, 0.2392, 0.0744], ["N", "2i", 0.3409, 0.8765, 0.5783], ["H", "2i", -0.003, 0.8504, 0.5664], ["H", "2i", 0.0474, 0.9082, 0.7488], ["H", "2i", 0.0664, 0.3736, 0.5853], ["H", "2i", 0.0492, 0.4276, 0.1726], ["H", "2i", 0.0986, 0.0352, 0.0793], ["H", "2i", 0.143, 0.6754, 0.9443], ["H", "2i", 0.1316, 0.9098, 0.4672], ["H", "2i", 0.121, 0.268, 0.2991], ["H", "2i", 0.2364, 0.6968, 0.7489], ["H", "2i", 0.1827, 0.6821, 0.3642], ["H", "2i", 0.1394, 0.6062, 0.5695], ["H", "2i", 0.2881, 0.8525, 0.8665], ["H", "2i", 0.2838, 0.5338, 0.4573], ["H", "2i", 0.3315, 0.1668, 0.158], ["H", "2i", 0.4395, 0.2448, 0.4975], ["H", "2i", 0.4916, 0.2438, 0.3645], ["Sb", "2i", 0.459, 0.6945, 0.1721], ["C", "2i", 0.0384, 0.6804, 0.8792], ["C", "2i", 0.0188, 0.1836, 0.2287], ["C", "2i", 0.1595, 0.7631, 0.8131], ["C", "2i", 0.1052, 0.6851, 0.4387], ["C", "2i", 0.1277, 0.8387, 0.5124], ["C", "2i", 0.1564, 0.1462, 0.1335], ["C", "2i", 0.2402, 0.2541, 0.9952], ["C", "2i", 0.235, 0.6289, 0.5063], ["C", "2i", 0.4315, 0.0047, 0.6495], ["C", "2i", 0.434, 0.7529, 0.5586], ["S", "2i", 0.2132, 0.3742, 0.9342], ["S", "2i", 0.2779, 0.1311, 0.671], ["S", "2i", 0.3153, 0.9502, 0.2814], ["S", "2i", 0.4229, 0.1516, 0.9475], ["Br", "2i", 0.471, 0.5015, 0.7328]], "relaxed_in": "r²SCAN+rVV10", "starting_structure": "a measured one from the Crystallography Open Database"}, "values": {"sites": {"N1": {"Vzz_1e21_V_per_m2": -6.41, "asymmetry": 0.02, "isotope": "14N", "quadrupole_coupling_size_MHz": 3.17, "highest_NQR_line_MHz": 2.39}, "N2": {"Vzz_1e21_V_per_m2": -6.92, "asymmetry": 0.01, "isotope": "14N", "quadrupole_coupling_size_MHz": 3.42, "highest_NQR_line_MHz": 2.57}, "H1": {"Vzz_1e21_V_per_m2": 2.65, "asymmetry": 0.06, "isotope": "2H", "quadrupole_coupling_size_MHz": 0.183, "highest_NQR_line_MHz": 0.14}, "H2": {"Vzz_1e21_V_per_m2": 2.78, "asymmetry": 0.02, "isotope": "2H", "quadrupole_coupling_size_MHz": 0.192, "highest_NQR_line_MHz": 0.145}, "H3": {"Vzz_1e21_V_per_m2": 2.73, "asymmetry": 0.02, "isotope": "2H", "quadrupole_coupling_size_MHz": 0.188, "highest_NQR_line_MHz": 0.142}, "H4": {"Vzz_1e21_V_per_m2": 2.66, "asymmetry": 0.05, "isotope": "2H", "quadrupole_coupling_size_MHz": 0.184, "highest_NQR_line_MHz": 0.14}, "H5": {"Vzz_1e21_V_per_m2": 2.69, "asymmetry": 0.06, "isotope": "2H", "quadrupole_coupling_size_MHz": 0.186, "highest_NQR_line_MHz": 0.143}, "H6": {"Vzz_1e21_V_per_m2": 2.72, "asymmetry": 0.06, "isotope": "2H", "quadrupole_coupling_size_MHz": 0.188, "highest_NQR_line_MHz": 0.144}, "H7": {"Vzz_1e21_V_per_m2": 2.66, "asymmetry": 0.06, "isotope": "2H", "quadrupole_coupling_size_MHz": 0.183, "highest_NQR_line_MHz": 0.14}, "H8": {"Vzz_1e21_V_per_m2": 2.73, "asymmetry": 0.02, "isotope": "2H", "quadrupole_coupling_size_MHz": 0.189, "highest_NQR_line_MHz": 0.143}, "H9": {"Vzz_1e21_V_per_m2": 2.8, "asymmetry": 0.01, "isotope": "2H", "quadrupole_coupling_size_MHz": 0.194, "highest_NQR_line_MHz": 0.146}, "H10": {"Vzz_1e21_V_per_m2": 2.76, "asymmetry": 0.01, "isotope": "2H", "quadrupole_coupling_size_MHz": 0.191, "highest_NQR_line_MHz": 0.143}, "H11": {"Vzz_1e21_V_per_m2": 2.76, "asymmetry": 0.02, "isotope": "2H", "quadrupole_coupling_size_MHz": 0.19, "highest_NQR_line_MHz": 0.144}, "H12": {"Vzz_1e21_V_per_m2": 2.71, "asymmetry": 0.01, "isotope": "2H", "quadrupole_coupling_size_MHz": 0.187, "highest_NQR_line_MHz": 0.141}, "H13": {"Vzz_1e21_V_per_m2": 2.78, "asymmetry": 0.02, "isotope": "2H", "quadrupole_coupling_size_MHz": 0.192, "highest_NQR_line_MHz": 0.145}, "H14": {"Vzz_1e21_V_per_m2": 2.71, "asymmetry": 0.05, "isotope": "2H", "quadrupole_coupling_size_MHz": 0.188, "highest_NQR_line_MHz": 0.143}, "H15": {"Vzz_1e21_V_per_m2": 2.63, "asymmetry": 0.05, "isotope": "2H", "quadrupole_coupling_size_MHz": 0.181, "highest_NQR_line_MHz": 0.138}, "H16": {"Vzz_1e21_V_per_m2": 2.71, "asymmetry": 0.05, "isotope": "2H", "quadrupole_coupling_size_MHz": 0.188, "highest_NQR_line_MHz": 0.143}, "Sb": {"Vzz_1e21_V_per_m2": -18.0, "asymmetry": 0.11, "isotope": "121Sb", "quadrupole_coupling_size_MHz": 236, "highest_NQR_line_MHz": 70.7}, "C1": {"Vzz_1e21_V_per_m2": 3.66, "asymmetry": 0.1}, "C2": {"Vzz_1e21_V_per_m2": 0.96, "asymmetry": 0.72}, "C3": {"Vzz_1e21_V_per_m2": 1.12, "asymmetry": 0.8}, "C4": {"Vzz_1e21_V_per_m2": 1.04, "asymmetry": 0.83}, "C5": {"Vzz_1e21_V_per_m2": 3.6, "asymmetry": 0.15}, "C6": {"Vzz_1e21_V_per_m2": 3.61, "asymmetry": 0.15}, "C7": {"Vzz_1e21_V_per_m2": 2.16, "asymmetry": 0.11}, "C8": {"Vzz_1e21_V_per_m2": 0.88, "asymmetry": 0.87}, "C9": {"Vzz_1e21_V_per_m2": 2.12, "asymmetry": 0.43}, "C10": {"Vzz_1e21_V_per_m2": 3.62, "asymmetry": 0.13}, "S1": {"Vzz_1e21_V_per_m2": 17.3, "asymmetry": 0.51, "isotope": "33S", "quadrupole_coupling_size_MHz": 29.0, "highest_NQR_line_MHz": 15.1}, "S2": {"Vzz_1e21_V_per_m2": 16.9, "asymmetry": 0.89, "isotope": "33S", "quadrupole_coupling_size_MHz": 28.3, "highest_NQR_line_MHz": 15.9}, "S3": {"Vzz_1e21_V_per_m2": 18.5, "asymmetry": 0.23, "isotope": "33S", "quadrupole_coupling_size_MHz": 31.1, "highest_NQR_line_MHz": 15.7}, "S4": {"Vzz_1e21_V_per_m2": 17.5, "asymmetry": 0.33, "isotope": "33S", "quadrupole_coupling_size_MHz": 29.4, "highest_NQR_line_MHz": 15.0}, "Br": {"Vzz_1e21_V_per_m2": 23.8, "asymmetry": 0.06, "Vzz_axis": "towards a neighbouring Sb", "isotope": "79Br", "quadrupole_coupling_size_MHz": 178, "highest_NQR_line_MHz": 89.0}}}, "ground_state": {"method": "r²SCAN+rVV10", "program": "dft", "energy_above_hull_meV_per_atom": 136, "magnetic_order": "none"}, "notes_on_the_results": {"notes": ["By Löwdin's projections, Br's p orbital along the axis of Vzz holds 1.69 electrons, and the two across it 1.94 each on average. These counts move charge from anions to cations, so they compare only between sites with like neighbours, and to about 0.03 electron. In our tests such counts followed large changes of a gradient, but not always those of about 10%.", "Where the asymmetry is near 1, Vzz's sign and axis say little.", "The remaining notes are on the crystal's structure and ground state.", "Its volume ends 5% smaller than in the measured structure from which it began. The calculation leaves out thermal and zero-point expansion."]}, "run_times": {"this_property": ["r²SCAN+rVV10 single point with electric field gradients (68 atoms, 72 k-points): 20 s on 16 vCPUs (AMD EPYC).", "r²SCAN+rVV10 single point (68 atoms, 72 k-points): 75 s on 16 vCPUs (Intel Xeon).", "Together these used 25 vCPU-minutes."]}}